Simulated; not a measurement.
{"formula": "Ba2WO3F4", "space_group": "Cc", "property": "pair of antisites", "of": {"defect": "Ba and W on each other's sites", "ends_as": "another defect, in which an exchanged atom lies far from the site that it was given", "charge": 0}, "method": {"name": "r²SCAN supercell, relaxed in a fixed cell", "program": "dft", "known_error": "It wasn't checked against measurement; in our tests larger cells changed it by up to 0.52 eV, and may change it by more where the two atoms aren't neighbours or leave their sites."}, "notes": ["Two nearby atoms of unlike elements, from among Ba and W, were exchanged in a supercell of 80 atoms that repeats every 11.5 Å, and all atoms were relaxed in the fixed cell.", "Only the neutral defect was calculated, though in a crystal with a gap a charged one may cost less.", "An element's sites are numbered in the order in which the structure lists them.", "The values leave out spin–orbit coupling.", "The remaining notes are on the crystal's structure and ground state.", "In a wide-gap oxide of Ti, V, Nb, Ta, Mo or W, the gap in r²SCAN is typically 0 to 15% below the measured edge of absorption, by our tests.", "With spin–orbit coupling a gap in r²SCAN is usually too narrow, so it needn't be nearer the real one than the gap without."], "values": {"energy_to_exchange_two_nearby_atoms_eV": 4.68}, "structure": {"cell": {"a": 11.481, "b": 9.438, "c": 7.186, "beta": 126.06}, "sites": [["Ba", "4a", 0, 0.1181, 0], ["Ba", "4a", 0.2076, 0.3246, 0.6716], ["W", "4a", 0.3827, 0.031, 0.5483], ["O", "4a", 0.0583, 0.4077, 0.1783], ["O", "4a", 0.2833, 0.1835, 0.3929], ["O", "4a", 0.3674, 0.0607, 0.7919], ["F", "4a", 0.0022, 0.1507, 0.3785], ["F", "4a", 0.1886, 0.0834, 0.893], ["F", "4a", 0.32, 0.4628, 0.0567], ["F", "4a", 0.4619, 0.1664, 0.1905]], "relaxed_in": "r²SCAN", "starting_structure": "a calculated one from the Materials Project"}, "ground_state": {"method": "r²SCAN", "program": "dft", "energy_above_hull_meV_per_atom": 0, "magnetic_order": "none"}, "notes_on_the_results": {"notes": ["The cheapest pair is Ba1–W (3.67 Å), whose exchange takes 4.68 eV.", "The exchanged W ends 1.5 Å and the exchanged Ba ends 1.5 Å from the site that it was given, so the energy is that of what the swap turns into, and not of a plain pair of antisites. The distances that shorten by 0.4 Å or more, to under 3.6 Å, are 2 O–W from 2.88 to 1.72 Å, 3 F–W from 2.72 to 1.95 Å, 1 Ba–F from 3.01 to 2.56 Å, 1 Ba–F from 4.99 to 2.69 Å, 1 Ba–F from 4.17 to 2.77 Å, 1 O–W from 4.16 to 2.36 Å and 23 more, which may include new bonds. In all, 1 W, 2 Ba, 1 O and 4 F move by 0.6 to 2.8 Å.", "The crystal's gap in r²SCAN is 4.24 eV, and the swap leaves 8.0 electrons in it, about 0.4 eV above the valence band. Its empty levels lie down to about 0.2 eV under the conduction band, and further filled levels lie up to about 0.2 eV above the valence band.", "A learned potential (PET-OMat) finds the crystal itself ready to distort, which may be its own error, so DFT started from the undistorted crystal. Other minima weren't looked for, and one may be lower. Also relaxed: Ba2–W (3.82 Å), 2.85 eV higher; Ba1–W (3.89 Å), 4.58 eV higher; Ba2–W (4.02 Å), 7.56 eV higher."]}, "run_times": {"this_property": ["The learned potential PET-OMat, relaxations of a supercell with an antisite pair (80 atoms, 4 defect positions): 83 s on 16 vCPUs (AMD EPYC).", "r²SCAN relaxation in a fixed cell, 6 runs (80 atoms, 4 k-points): from 35 s (9 steps) to 1.9 min (24 steps) on 16 vCPUs (AMD EPYC), summing to 8.2 min.", "r²SCAN single point, 8 runs (80 atoms): from 25 s to 49 s (both of those: 4 k-points, spin-polarised) on 16 vCPUs (AMD EPYC), summing to 4.2 min.", "r²SCAN single point, 2 runs (20 atoms): 15 s (16 k-points) and 27 s (4×4×4 k-mesh) on 4 vCPUs (AMD EPYC).", "Together these used 3.7 vCPU-hours.", "Its runs, timed or not, include those on the perfect crystal."]}}